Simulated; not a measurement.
{"step": "Al(Me-amd)(CH3)2* → Al(Me-amd)(CH3)* + CH3*", "abbreviations": {"Me-amd": "N,N'-dimethylacetamidinate, C4H9N2"}, "face": "RuAl(100)", "about": "Part of a network of reactions for the thermal atomic layer deposition of RuAl on itself. The slab was cut from the crystal at rev-vdW-DF2's lattice (a = 2.993 Å), and is 8.8 Å thick, with its lowest 57% of atoms held and Al outermost. In rev-vdW-DF2 it had the lowest surface energy of 8 endings of 5 low-index faces that aren't polar, each in its smallest cell, at chemical potentials midway between those of the film's equilibria with its two neighbouring solids. In rev-vdW-DF2's tests of this slab with Cl, CO and an adatom, a finer k-mesh than the energies' moved an energy of adsorption by up to 0.02 eV (0.9%), a wider cell (where the site was the same) by 0.02 eV (0.9%), and more held layers by 0.02 eV (1.2%), where the percentages are of those energies' mean size.", "method": "Plane-wave PAW DFT in our DFT code. rev-vdW-DF2 made the structures and vibrations, from starts that learned potentials proposed, and r²SCAN+rVV10, optB88-vdW and RPBE are single points on those structures. optB88-vdW is close kin to rev-vdW-DF2, so their agreement shows little, and RPBE has no dispersion, so it binds large fragments too weakly. A star marks what is adsorbed. Each fragment is alone in its cell on a clean face, where a film that grows is crowded and rough. Energies are electronic, with no zero-point energy unless they say so. The slab is Al48Ru36, with its lowest 48 atoms held, in a cell of 1.07 nm² by 27.5 Å, with a dipole correction. Its k-mesh is 2×2 shifted for structures and 3×3 for energies, which are extrapolated from a Gaussian smearing of 0.2 eV. Each energy had a search for lower electronic states. rev-vdW-DF2's also tested for a magnet, and the other methods have spin only where it found one. Wavenumbers are with the slab held still, so by the reduced mass the stretch of a bond to one of its atoms is too low, by up to about half where that atom is much the lighter. Reactants and products are each at their lowest found, and apart, from runs that aren't among those timed here. Free molecules and solids were relaxed in rev-vdW-DF2 too, in cells and meshes of their own, and each method has one cutoff for them and the slab. Atoms count as bonded within 1.22 times the sum of their covalent radii plus 0.1 Å, and hollows of different stacking aren't told apart.", "search": "The learned potential PET-MAD began 18 scans and 40 guesses with the bonds half made, and refined the lowest, which it also tried at 24 other places. Another learned potential climbed from 32 copies of the lowest tops. DFT tried 3 of the lowest paths, and a lower one may exist. Moves between sites and conformers are taken to be faster than the step. One calculator jumped between all these structures, which is the likely cause of any warning on its trajectory's energy.", "known_errors": ["Against 15 barriers of small molecules on Ru, Rh, Ir and NiAl, derived from measurements (three are those of functionals that match molecular beams, one of them RPBE), the mean absolute error was 0.41 eV (46% of the mean size) in rev-vdW-DF2, 0.50 (55%) in r²SCAN+rVV10, 0.35 (39%) in optB88-vdW and 0.16 (18%) in RPBE. On average rev-vdW-DF2 put the 7 from the gas 0.56 eV (77%) too low, the 5 splittings on the surface 0.29 eV (31%) too low and the 3 recombinations 0.28 eV (22%) too high. In rev-vdW-DF2, 29 differences between them of over 0.2 eV (0.87 on average) were 58% off, and 86% had the right sign. So rev-vdW-DF2 missed our pass mark (0.2 eV and 25%, with differences under 50% off and 85% right in sign). RPBE met it. Trends between faces are barely tested. No measured case had a halogen, a precursor or a large ligand, or was on Mo or a silicide.", "In all 26 whole reactions that were checked against tabulated enthalpies (of metal halides, carbonyls and RuO₄), all four methods put the way from the gaseous precursor to the film too far uphill, by a mean 1.6 to 1.9 eV a molecule (47% to 57% of the mean size). Their spread doesn't show this error, and how it's shared among the steps is unknown.", "A random 162 steps were searched again on PET-MAD alone, about three times as hard and from another seed. In rev-vdW-DF2 its top was over 0.1 eV lower (about 14% of a typical barrier) in 24, and that much higher in 11. Only 10 of the lower ones were converged saddles that lead to the products, and those were at most 0.5 eV lower.", "As a test of the program alone, VASP made r²SCAN+rVV10 single points on the same structures for 1099 steps of smaller fragments without spin. Its barriers differed from our DFT code's by a mean 0.004 eV (0.6% of their mean size), and by at most 0.03."], "outcome": "The top is a saddle that was converged on DFT's forces, with a negative curvature along its mode. DFT relaxations from its two sides gave the structures before and after it. Those could stop at 0.05 eV/Å, so either may be a shelf and no true minimum.", "top_above_the_reactants_eV": {"r²SCAN+rVV10": 0.97, "optB88-vdW": 0.93, "RPBE": 0.57}, "top_above_the_free_molecule_eV": {"r²SCAN+rVV10": -0.94, "optB88-vdW": -1.01, "RPBE": 0.61, "signs": "differ, but only by RPBE's"}, "reaction_energy_eV": {"rev-vdW-DF2": 0.14, "r²SCAN+rVV10": 0.48, "optB88-vdW": 0.0, "RPBE": -0.24, "range": "0.72 eV, 335% of their mean size (0.48 eV without RPBE)", "signs": "differ, but only by RPBE's"}, "rates": {"about": "By transition-state theory, at kT/h over the highest in free energy of the top and the two sides, with no tunnelling, diffusion or count of equivalent paths. Where two fragments meet, a constant is per site, and is to be multiplied by both coverages. The adsorbate's atoms vibrate harmonically on a rigid slab, with imaginary modes and those under 50 cm⁻¹ raised to that, which understates the entropy of what is loosely bound.", "°C": [200, 300, 400], "forward": {"rev-vdW-DF2_zero_point_change_to_the_top_eV": -0.05, "rev-vdW-DF2_prefactor_over_the_top_at_300_°C_per_s": "3.4e+15", "log10_rate_constant_per_s": {"rev-vdW-DF2": [5.8, 7.6, 8.9], "r²SCAN+rVV10": [5.6, 7.4, 8.7], "optB88-vdW": [6.1, 7.8, 9.1], "RPBE": [9.8, 11.0, 11.7], "range": [4.2, 3.6, 3.0], "range_without_RPBE": [0.5, 0.4, 0.4]}}, "backward": {"rev-vdW-DF2_zero_point_change_to_the_top_eV": -0.02, "rev-vdW-DF2_prefactor_over_the_top_at_300_°C_per_s": "7.8e+13", "log10_rate_constant_per_s": {"rev-vdW-DF2": [5.4, 7.0, 8.0], "r²SCAN+rVV10": [8.8, 9.7, 10.4], "optB88-vdW": [4.1, 5.9, 7.2], "RPBE": [5.3, 6.9, 8.0], "range": [4.7, 3.8, 3.2], "range_without_RPBE": [4.7, 3.8, 3.2]}}, "from_the_gas": {"about": "Of an ideal gas that is trapped at every collision, and then either leaves or takes this step, on 15 sites a nm².", "collisions_per_site_and_s_at_10_Pa": [6800.0, 6200.0, 5700.0], "log10_chance_per_collision": {"rev-vdW-DF2": [0.0, 0.0, -0.2], "r²SCAN+rVV10": [0.0, 0.0, -0.2], "optB88-vdW": [0.0, 0.0, -0.1], "RPBE": [-13.4, -12.1, -11.2], "range": [13.4, 12.1, 11.1], "range_without_RPBE": [0.0, 0.0, 0.1]}}}, "in_rev-vdW-DF2": {"apart": {"Al(Me-amd)(CH3)2*": "Al to 4 Al and 1 Ru; C to 1 Al (×2); N to 1 Al; N to 2 Al", "Al(Me-amd)(CH3)*": "Al to 1 Al; N to 1 Al (×2); C to 1 Al", "CH3*": "C to 1 Al"}, "along_the_path": {"before": {"eV_against_the_top_on_the_structures_mesh": -0.91, "parting_Al1–C2_Å": 2.15, "bonded": "Al to 4 Al and 1 Ru; C to 1 Al; N to 1 Al (×2)"}, "top": {"eV_against_the_top_on_the_structures_mesh": 0.0, "parting_Al1–C2_Å": 3.66, "bonded": "Al to 4 Al and 1 Ru; C to 2 Al; N to 1 Al"}, "after": {"eV_against_the_top_on_the_structures_mesh": -0.69, "parting_Al1–C2_Å": 4.81, "bonded": "Al to 4 Al and 1 Ru; C to 1 Al; N to 1 Al (×2)"}}, "at_the_top": {"bonds_to_the_slab_Å": {"Al1–Ru(s)": [2.5], "Al1–Al(s)": [2.75, 2.89, 2.92, 2.96], "C2–Al(s)": [2.27, 2.35], "N14–Al(s)": [2.12]}, "own_bonds_Å": {"Al1–C6": 1.99, "Al1–N14": 2.08, "C10–N14": 1.47, "Al1–C15": 2.48, "N14–C15": 1.38, "C15–C16": 1.5, "Al1–N20": 2.04, "C15–N20": 1.32, "N20–C21": 1.46}, "bader_charge_e": -0.5, "bader_charges_e": {"Al1": 2.1, "C2": -0.77, "C6": -0.68, "C10": 0.31, "N14": -1.43, "C15": 0.97, "C16": 0.01, "N20": -1.35, "C21": 0.33}, "work_function_eV": {"clean": 3.36, "with_it": 2.62}, "d_band_centre_of_the_bonded_atoms_when_clean_eV": -1.24, "largest_move_of_a_slab_atom_Å": 0.6, "wavenumbers_cm-1": "232i 49i 54 66 79 88 103 123 132 135 146 152 174 175 192 216 243 257 285 313 320 325 358 387 523 552 574 586 591 624 649 785 935 994 1026 1080 1098 1113 1134 1135 1163 1169 1322 1345 1366 1372 1389 1394 1396 1401 1409 1424 1432 1434 1438 1447 1530 2852 2897 2899 2904 2916 2936 2952 2958 2973 2975 2986 3001 3003 3017 3035", "structure_Å": "Al1 0.00 0.00 1.83; C2 -3.18 -1.80 2.04; H3 -3.35 -0.77 2.43; H4 -2.37 -2.26 2.63; H5 -4.13 -2.30 2.35; C6 -0.89 0.93 3.35; H7 -0.44 0.62 4.30; H8 -1.97 0.75 3.42; H9 -0.76 2.03 3.27; C10 2.74 1.34 2.98; H11 3.84 1.25 2.86; H12 2.43 2.30 2.55; H13 2.50 1.36 4.06; N14 2.01 0.27 2.29; C15 2.02 -0.97 2.88; C16 3.18 -1.48 3.68; H17 3.29 -2.56 3.54; H18 3.02 -1.29 4.76; H19 4.11 -0.98 3.38; N20 0.89 -1.61 2.71; C21 0.66 -2.93 3.28; H22 0.74 -2.90 4.38; H23 -0.36 -3.26 3.02; H24 1.36 -3.68 2.89; Ru(s) -0.12 -0.04 -0.67; Al(s) -2.37 -0.62 0.17; Al(s) 0.37 -2.27 0.03; Al(s) -0.52 2.22 0.06; Al(s) 2.17 0.38 0.17; Al(s) -3.73 -2.84 0.10"}}, "notes": ["No barrier was sought between the gas and its adsorbed state."], "run_times": ["a search for a fragment's poses with the learned potential PET-MAD (108 atoms): 798 s on 16 vCPUs (AMD EPYC).", "a search for a step's saddles with the learned potential PET-MAD (108 atoms): 2,741 s on 16 vCPUs (Intel Xeon).", "rev-vdW-DF2 search for a saddle and its ends in our DFT code, with the learned potential PET-MAD choosing the steps, 2 runs (108 atoms): 974 to 1,532 s each on 16 vCPUs (Intel Xeon).", "rev-vdW-DF2 relaxation of a slab in our DFT code (84 atoms): 28 s on 16 vCPUs (AMD EPYC).", "rev-vdW-DF2 single point on a slab in our DFT code, with a search for lower electronic states, 3 runs (84 to 108 atoms): 16 to 236 s each on 16 vCPUs (AMD EPYC).", "r²SCAN+rVV10 single point on a slab in our DFT code, with a search for lower electronic states, 2 runs (84 to 108 atoms): 105 to 190 s each on 16 vCPUs (AMD EPYC).", "optB88-vdW single point on a slab in our DFT code, with a search for lower electronic states, 2 runs (84 to 108 atoms): 30 to 45 s each on 16 vCPUs (AMD EPYC).", "RPBE single point on a slab in our DFT code, with a search for lower electronic states, 2 runs (84 to 108 atoms): 25 to 48 s each on 16 vCPUs (AMD EPYC).", "searches for saddles and their ends with a learned potential, and not DFT (108 atoms): 32 s on one shared H100.", "rev-vdW-DF2 force constants of an adsorbate by finite differences in our DFT code, 4 runs (108 atoms): 494 to 1,148 s each on 16 vCPUs (AMD EPYC, Intel Xeon)."]}